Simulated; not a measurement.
{"formula": "La5In3", "space_group": "I4/mcm", "property": "a calculation that gave no result", "of": {"calculation": "magnetocrystalline anisotropy", "settings": {"functional": "r2SCAN", "self-consistent": false}}, "method": {"name": "magnetocrystalline anisotropy, for the crystal as relaxed in r²SCAN", "program": "dft"}, "notes": ["The remaining notes are on the crystal's structure and ground state.", "r²SCAN can give a metal moments that are too large, or that the real one lacks, and can choose the wrong order."], "caution": "The crystal's structure or ground state is in some doubt; see the notes after the results.", "structure": {"cell": {"a": 12.976, "c": 6.306}, "sites": [["La", "4b", 0, 0.5, 0.25], ["La", "16k", 0.0869, 0.2195, 0], ["In", "4a", 0, 0, 0.25], ["In", "8h", 0.1601, 0.6601, 0]], "relaxed_in": "r²SCAN", "starting_structure": "a calculated one, made by putting other elements into a structure from the Materials Project or the Crystallography Open Database and relaxing it with the learned potential PET-OMat"}, "ground_state": {"method": "r²SCAN", "program": "dft", "energy_above_hull_meV_per_atom": 0, "magnetic_order": "ferromagnetic"}, "notes_on_the_results": {"notes": ["The anisotropy is not settled, since the spins' response to spin–orbit coupling could not be solved.", "The remaining notes are on the crystal's structure and ground state.", "Learned potentials relaxed some other structures of this formula and put them higher, and DFT didn't calculate them, so one may still be lower."]}, "run_times": {"this_calculation": ["r²SCAN single point with force-theorem magnetic anisotropy, stopped by an error (16 atoms, 81 k-points, spin-polarised): 83 s on 16 vCPUs (AMD EPYC)."]}}